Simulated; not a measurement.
{"formula": "La2Be2O5", "space_group": "C2/c", "property": "relaxed structure and formation energy", "method": {"name": "r²SCAN", "program": "dft", "known_error": "On oxides and halides in our tests, it missed measured formation enthalpies by 0.07 eV per atom and volumes by 1% on average. Its competing phases and elements may have used any of our builds. Put on one zero, their energies agreed within 0.13 meV per atom in nine of ten, but about one magnetic run in fifty ended in another state."}, "notes": ["A learned potential took the relaxation's first steps, and DFT finished it. No distortion of lower symmetry was looked for, except any that an order of spins or orbitals brings, so the crystal may be unstable against one.", "The hull is built from a list of measured and predicted phases of these elements, in the same method. Most of those were relaxed by a learned potential and then loosely by DFT, which in a few left the potential's cell as it was.", "A label such as O1 counts that element's sites, in the structure's order.", "The formation energy is relative to double hcp La, hcp Be and O₂ molecules.", "Our list of phases has no other structure of this formula, so none was compared.", "The gap in r²SCAN is typically 20 to 30% too narrow, by our tests."], "values": {"formation_energy_eV_per_atom": -3.36, "energy_above_hull_meV_per_atom": 10, "cohesive_energy_eV_per_atom": 6.66, "band_gap_eV": 4.44, "gap_is_direct": false, "least_direct_gap_eV": 4.58, "density_g_per_cm3": 6.07, "volume_Å3_per_atom": 11.43, "magnetic_order": "none", "dimensions_of_bonding": 3, "is_polar": false, "nearest_neighbours_Å": {"Be–O": 1.6, "La–O": 2.42}, "neighbours": {"La": "10 O at 2.42 to 2.99 Å and 2 Be at 2.85 and 2.95 Å", "Be": "4 O at 1.60 to 1.68 Å [BeO₄ tetrahedron, angles 103 to 117°]", "O1": "2 Be at 1.63 Å (180° apart) and 4 La (2 at 2.50 and 2 at 2.98 Å)", "O2": "2 Be at 1.68 Å (180° apart) and 4 La (2 at 2.56 and 2 at 2.76 Å)", "O3": "2 Be at 1.66 Å (163° apart) and 4 La (2 at 2.42 and 2 at 2.91 Å)", "O4": "1 Be at 1.60 Å and 4 La at 2.42 to 2.99 Å"}, "shortest_distances_of_other_pairs_Å": {"Be–Be": 3.26, "La–La": 3.68}, "lowest_mixture_of_other_formulas": [{"formula": "La2O3", "space_group": "P-3m1", "share_of_atoms": 0.556, "formation_energy_eV_per_atom": -3.683, "structure_is_from": "the Materials Project"}, {"formula": "BeO", "space_group": "P6_3mc", "share_of_atoms": 0.444, "formation_energy_eV_per_atom": -2.978, "structure_is_from": "the Materials Project"}], "energy_above_that_mixture_meV_per_atom": 10}, "measured": ["The measured lowest 4f–5d absorption of dilute Ce³⁺ in this crystal is 3.64 eV (assessed by Dorenbos, Journal of Materials Chemistry C, 2023).", "The measured Stokes shift of dilute Ce³⁺ in this crystal is 0.85 eV (assessed by Dorenbos, Journal of Materials Chemistry C, 2023).", "The measured higher 5d–4f emission band of dilute Ce³⁺ in this crystal is 2.79 eV, from the absorption and Stokes shift (assessed by Dorenbos, Journal of Materials Chemistry C, 2023).", "Measured: density 6.061 g/cm³ (monoclinic, single crystal).", "Measured: density 6.061 g/cm³ (monoclinic, single crystal, X-ray density, X-ray diffraction)."], "structure": {"cell": {"a": 7.533, "b": 7.35, "c": 7.432, "beta": 91.55}, "sites": [["La", "8f", 0.2369, 0.4646, 0.6957], ["Be", "8f", 0.0306, 0.2175, 0.9696], ["O", "4a", 0, 0, 0], ["O", "4c", 0.25, 0.25, 0], ["O", "4e", 0, 0.7492, 0.25], ["O", "8f", 0.0982, 0.3434, 0.4167]], "relaxed_in": "r²SCAN", "before_relaxation": {"source": "a calculated one from the Materials Project", "space_group": "C2/c", "cell": {"a": 7.595, "b": 7.383, "c": 7.458, "beta": 91.07}, "sites": [["La", "8f", 0.236, 0.4642, 0.694], ["Be", "8f", 0.0302, 0.2178, 0.9699], ["O", "4a", 0, 0, 0], ["O", "4c", 0.25, 0.25, 0], ["O", "4e", 0, 0.747, 0.25], ["O", "8f", 0.1, 0.3438, 0.416]]}}, "notes_on_the_results": {"notes": ["Through its 10 O, La shares faces with 6 La and 1 Be, edges with 2 La and 6 Be, and corners with 8 La and 1 Be. Through its 4 O, Be shares a face with 1 La, edges with 6 La, and corners with 1 La and 3 Be (Be–O–Be 163 to 180°).", "The relaxed crystal is itself among the listed phases, one from the Materials Project, and the Materials Project or the COD lists a sample in its space group.", "No moments survive from a start with parallel spins.", "The band gap is indirect, from Γ to the zone-boundary point k = (0.5, 0.5, 0). The least direct gap lies at Γ. Here k is in the reciprocal axes of the conventional cell."]}, "run_times": {"relaxation_and_ground_state": ["r²SCAN single point, 2 runs (18 atoms): 7 s (45 k-points, spin-polarised) and 18 s (192 k-points) on 4 vCPUs (Intel Xeon 6975P-C).", "r²SCAN relaxation (18 atoms, 45 k-points, 5 steps): 4 s on 16 vCPUs (AMD EPYC).", "r²SCAN single point with band energies, 2 runs (18 atoms, 45 k-points): 7 s (bands at 12 k-points) and 18 s (bands at 78 k-points) on 4 vCPUs (Intel Xeon).", "Together these used 4.4 vCPU-minutes."]}}